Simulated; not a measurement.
{"formula": "HgCd4Se5", "space_group": "R3m", "property": "Seebeck coefficient against doping and temperature", "of": {"carriers": "electrons"}, "method": {"name": "Boltzmann equation at a constant relaxation time, on r²SCAN's bands with spin–orbit coupling and without rVV10", "program": "The DFT code and BoltzTraP2 26.3.1", "known_error": "In our tests on 18 doped crystals with gaps under 1 eV in r²SCAN, it missed 76 measured coefficients by 24 μV/K in the median, and nine in ten by under 100. Our checks add no k-points between the lines that a note describes, so a value can occasionally be off by several times what they show, above all where many bands cross near an edge, as in a supercell."}, "notes": ["The undoped values hang on the gap, and the coefficient above all on the assumption that electrons and holes have the same relaxation time. At 300 K they hold only for a perfect crystal, since a real one's defects can outnumber so few carriers.", "Each mass is that of one parabolic band with as many electrons and the same conductivity or Seebeck coefficient. Those are of the electrons alone, and count the undoped crystal's own among them.", "The values without an axis are for grains of all orientations side by side.", "While one sign of carrier conducts, the coefficient depends on how the relaxation time changes with energy, and not on its length. The second set of values has scattering in proportion to the density of states, which in doped crystals missed measurements by more, nearly always falling short, and sometimes had the wrong sign.", "The highest power factor is sought among the dopings of 10¹⁷ to 10²¹ per cm³ that give the coefficient the carriers' own sign, and leave the Fermi level within 0.5 eV of the gap.", "Doping only moves the Fermi level in the static crystal's bands, which is crude at 10²¹ per cm³. Phonon drag and polarons are left out, and whether the crystal can be so doped or so heated isn't calculated."], "caution": "Some of these results are doubtful; see the notes after them.", "values": {"net_doping_per_cm3": [1e+18, 1e+19, 1e+20, 1e+21], "seebeck_coefficient_microvolt_per_K": {"300 K": [-155, -51, null, null], "600 K": [-243, -100, null, null], "900 K": [-230, -142, null, null]}, "seebeck_coefficient_with_scattering_by_density_of_states_microvolt_per_K": {"300 K": [-101, -14, null, null], "600 K": [-176, -38, null, null], "900 K": [-185, -67, null, null]}, "seebeck_coefficient_by_axis_microvolt_per_K": {"a": {"300 K": [-155, -51, null, null], "600 K": [-243, -101, null, null], "900 K": [-224, -145, null, null]}, "c": {"300 K": [-156, -50, null, null], "600 K": [-243, -97, null, null], "900 K": [-248, -135, null, null]}}, "conductivity_over_relaxation_time_1e18_per_ohm_m_s": {"300 K": [0.37, 2.7, null, null], "600 K": [0.33, 2.5, null, null], "900 K": [0.49, 2.3, null, null]}, "conductivity_over_relaxation_time_by_axis_1e18_per_ohm_m_s": {"a": {"300 K": [0.4, 2.8, null, null], "600 K": [0.35, 2.7, null, null], "900 K": [0.53, 2.5, null, null]}, "c": {"300 K": [0.33, 2.3, null, null], "600 K": [0.28, 2.1, null, null], "900 K": [0.41, 1.9, null, null]}}, "undoped_seebeck_coefficient_microvolt_per_K": {"300 K": -595, "600 K": -317, "900 K": -223}, "undoped_seebeck_coefficient_with_scattering_by_density_of_states_microvolt_per_K": {"300 K": -690, "600 K": -331, "900 K": -216}, "undoped_seebeck_coefficient_by_axis_microvolt_per_K": {"a": {"300 K": -544, "600 K": -293, "900 K": -207}, "c": {"300 K": -734, "600 K": -382, "900 K": -267}}, "undoped_conductivity_over_relaxation_time_1e18_per_ohm_m_s": {"300 K": 0.00033, "600 K": 0.053, "900 K": 0.35}, "undoped_conductivity_over_relaxation_time_by_axis_1e18_per_ohm_m_s": {"a": {"300 K": 0.00036, "600 K": 0.058, "900 K": 0.38}, "c": {"300 K": 0.00026, "600 K": 0.043, "900 K": 0.28}}, "undoped_carriers_of_each_sign_per_cm3": {"300 K": 750000000000000.0, "600 K": 1.5e+17, "900 K": 1.2e+18}, "fermi_level_above_the_conduction_band_bottom_eV": {"300 K": [0.04, 0.21, null, null], "600 K": [0.0, 0.19, null, null], "900 K": [-0.03, 0.16, null, null]}, "conductivity_mass_in_electron_masses": {"300 K": [0.075, 0.11, null, null], "600 K": [0.088, 0.11, null, null], "900 K": [0.1, 0.12, null, null]}, "seebeck_mass_in_electron_masses": {"300 K": [0.064, 0.08, null, null], "600 K": [0.071, 0.084, null, null], "900 K": [0.079, 0.089, null, null]}, "highest_power_factor_over_relaxation_time_1e10_W_per_m_K2_s": {"300 K": 0.92, "600 K": 2.6, "900 K": 4.7}, "doping_at_that_power_factor_per_cm3": {"300 K": 1e+18, "600 K": 5e+18, "900 K": 1e+19}, "seebeck_coefficient_at_that_power_factor_microvolt_per_K": {"300 K": -131, "600 K": -131, "900 K": -128}, "gap_of_these_bands_eV": 0.42}, "structure": {"cell": {"a": 4.322, "c": 52.879}, "sites": [["Hg", "3a", 0, 0, 0], ["Cd", "3a", 0, 0, 0.1997], ["Cd", "3a", 0, 0, 0.4], ["Cd", "3a", 0, 0, 0.5995], ["Cd", "3a", 0, 0, 0.7999], ["Se", "3a", 0, 0, 0.0503], ["Se", "3a", 0, 0, 0.2497], ["Se", "3a", 0, 0, 0.45], ["Se", "3a", 0, 0, 0.6494], ["Se", "3a", 0, 0, 0.8499]], "relaxed_in": "r²SCAN+rVV10", "starting_structure": "a calculated one from the Alexandria database"}, "ground_state": {"method": "r²SCAN+rVV10", "program": "dft", "energy_above_hull_meV_per_atom": 7, "magnetic_order": "none"}, "notes_on_the_results": {"notes": ["The undoped crystal's own electrons and holes change the coefficient by 10 μV/K or more up to 10¹⁸ per cm³ at 900 K, and the second set's often at heavier doping and lower temperature too. Those values hang on the gap, and on giving electrons and holes the same relaxation time. r²SCAN usually makes a gap too narrow. HSE06 gives these bands a gap of 0.86 eV.", "The bands have a gap of 0.42 eV, against a gap of 0.52 eV without spin–orbit coupling.", "The sums count the calculated bands' states within 1.2 eV of the band edges, with BoltzTraP2's limit on the Fermi function's argument (fd._FD_XMAX) set to 60. For the second set, our script finds the mean squared velocity at each energy in bins of 0.005 meV, on up to eight randomly shifted k-meshes.", "BoltzTraP2 interpolated the bands from 427 k-points that symmetry leaves distinct, and misses further points near the edges by about 1 meV. The crystal's lattice planes lie up to 17.6 Å apart, so each k-point near a band edge was put on a line of 16 across the zone, at right angles to those planes. As a check, the sums were repeated with lines of half as many, and with a Fourier series that is smoother from one line to the next, each time with other random shifts. That changes the given tables of Seebeck coefficients and conductivities by 1% or less, with a coefficient's size taken as at least 86 μV/K and at most 500.", "A null Seebeck coefficient at one doping is where the Fermi level would lie over 0.5 eV beyond the gap, which wasn't calculated.", "The remaining notes are on the crystal's structure and ground state.", "In r²SCAN+rVV10, a gap as narrow as this crystal's is often half the real one, or less."]}, "run_times": {"this_property": ["r²SCAN single point, 2 runs (10 atoms): 14 s (49 k-points) and 14 s (169 k-points) on 4 vCPUs (AMD EPYC).", "r²SCAN single point with band energies, 2 runs (10 atoms, 100 k-points): 17 s (bands at 7 k-points) and 33 s (bands at 55 k-points) on 4 vCPUs (AMD EPYC).", "r²SCAN+SOC single point with band energies, 6 runs (10 atoms, 100 k-points): from 26 s (bands at 21 k-points) to 3.2 min (bands at 181 k-points) on 16 vCPUs, summing to 7.2 min.", "BoltzTraP2, band interpolation and Boltzmann transport, 3 runs (10 atoms, 26 bands): from 36 s to 39 s (both of those: 427 irreducible k-points) on 4 vCPUs (Intel Xeon), summing to 1.9 min.", "Together these used 2.1 vCPU-hours."]}}